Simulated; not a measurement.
{"property": "capture of carriers at a defect's level", "host": "bixbyite In₂O₃", "formula": "In2O3", "space_group": "Ia-3", "defect": "Si on a site of In next to Zn on a site of In", "symbol": "Si_In–Zn_In", "level": "(+1/0)", "lies_on": "site 2 of In's 2 kinds (6 O at a mean 2.19 Å in the crystal) and site 2 of In's 2 kinds (6 O at a mean 2.19 Å in the crystal)", "series": ["Capture at the levels of Si_In–Zn_In in bixbyite In₂O₃", "Capture at the (+1/0) level of Si_In in bixbyite In₂O₃, alone and with a neighbouring defect", "Capture at the (+1/0) level of Zn_In in bixbyite In₂O₃, alone and with a neighbouring defect"], "method": "Every value is calculated by DFT, and not measured, in our plane-wave PAW DFT code. Each is under its method's name: the screened hybrid HSE06; DD-r²SCAN, which is r²SCAN with a share of 1/ε∞ = 0.232 of unscreened exact exchange; the middle-range hybrid HISS; or plain r²SCAN, whose gap is too narrow. The cell has 160 sites, on r²SCAN's lattice, with one mean-value k-point and smooth cutoffs centred on 510 eV (HSE06 and HISS) and 540 eV (DD-r²SCAN and r²SCAN). Each charge's start came from a search of many sites, shapes and spins in r²SCAN and HSE06, on an earlier build. HSE06 relaxed those starts. To find two states that a downhill path joins, one charge's structure is then given the other charge and relaxed. Each method relaxed both states at those spins, and followed each along the line through the minima, with closed shells kept unpolarised. Lower electronic states were searched for at both minima's structures, and not at the other points. The points take a looser SCF tolerance than the default, which moved a test's energy by under 0.2 meV. Where the carrier leaves its orbital on the defect, the difference of the two curves is extended as a straight line. Levels have Kumagai and Oba's correction (Phys. Rev. B 89, 195205), and count from that method's own band edges. The ions beyond the cell are added, as a second vibration that a point charge displaces, to the relaxation energies, Huang–Rhys factors, light, barriers and cross-sections. Cross-sections follow Alkauskas, Yan and Van de Walle (Phys. Rev. B 90, 075202), on each method's anharmonic curves. All take HSE06's electron–phonon coupling with the bands within 26 meV of the edge, uncorrected for the cell's charge, and a point charge's Sommerfeld factor at HSE06's harmonic mean mass. That analysis is by our own code. There is no spin–orbit coupling, dispersion term, vibrational entropy or narrowing of the gap by vibrations.", "lab_check": {"result": "This kind missed most of the marks that were set before it was compared with measurements. Only its levels passed. The figures are HSE06's, mostly for Si, Ge and GaN, and no gate oxide or silicon nitride was checked.", "levels": "Passed in HSE06 and DD-r²SCAN, and missed in the other two. 55 of 57 were found, and missed by 0.13 eV on average (10% of the gap), and by up to 0.67. DD-r²SCAN's missed by 0.13, HISS's by 0.18 and r²SCAN's by 0.28. Differences within a host missed by 0.14 eV, which is 90% of their mean size, though those over 0.2 eV had the right sign in 93% of pairs. The only three in oxides (Ga₂O₃ and ZnO) were all about 0.4 eV too shallow (34 to 71% of their depth). HSE06's gaps of GaN and AlN are 8% too narrow, and the other hybrids' 5 to 16% too wide. Oxides' gaps may be further off.", "relaxation_energies": "Missed. 20 were too large by 0.17 eV on average (53% of the measured mean), as an offset and not a factor, and the other hybrids' were larger still. In GaN about 0.07 eV of that comes from how the measured ones are defined. Changes within a host were good to 28%, and those over 0.1 eV had the right sign in 96% of pairs. Ten phonon energies were 37% too low, largely as they leave out the ions beyond the cell.", "light": "Missed. All 16 energies were too low, by 0.45 eV on average (17%; DD-r²SCAN's missed by 12% and HISS's by 11%) and by up to 1.3 in ZnO, though changes over 0.2 eV within a host all had the right sign. Ten widths in GaN were within 11% on average, but their order was unreliable.", "cross_sections": "Missed badly. 30 of 44 got a value. The 16 that release under three times their relaxation energy were off by a median factor of 10, and by up to 10⁵. The other 14 were off by a median factor of about 6,000, and by up to 10¹⁰ or more, nearly all too low, as were all 7 at attractive centres.", "barriers": "Missed. The cross-sections' own had a value for only 11, which missed by 0.02 eV on average, or as much as their size. Of the 16 classical barriers on the curves, 8 were under 0.1 eV, and the rest were 0.12 to 2.3 eV. So a high barrier or a small cross-section here doesn't show that the real capture is slow."}, "known_error": "A random sample, of 69 levels of 25 defects, was repeated in HSE06 in a cell about twice as large, at one k-point. In gaps over 2 eV the levels moved by 0.3% of the gap on average, the relaxation energies by 1.5% of their mean and the barriers by 5% of theirs. In narrower gaps those were 1.3%, 7% and 27%, the last mostly in a few cases. Cross-sections typically moved under twofold, but at worst by over 10⁵ (in Ge). By the later, fuller set of those repeats, about one in nine distances between the minima, and one in seven Huang–Rhys factors, moved by 10% or more. Searching 26 crossings in all coordinates changed their barriers by about 20% of their mean, and lowered 5 by over 0.1 eV. In a small cell, VASP's HSE06 repeated 172 sums of the two relaxation energies to 0.3% of their mean in the wider gaps, and to 0.5% in the narrower. In one more it ended in another electronic state, and was 55% higher. A barrier that rests on an extended curve is rough. Searching 61 defects again, with three times the random moves, found a lower state at 7 of their 183 stable charges (4%).", "definitions": "Q is the mass-weighted distance along the straight line from the higher charge's minimum (x = 0) to the lower's (x = 1). A charge's relaxation energy is its energy at the other's structure above its own minimum. Its phonon energy is from the cell's curvature along Q about that minimum, and its Huang–Rhys factor counts the phonons in its relaxation. A barrier on the curves is the least classical energy at which the two states meet, with the carrier at its band's edge. Tunnelling or a crossing off the line can make a real activation energy far lower, and a repulsive centre's field adds to it. Marcus's is (released − λ)²/4λ, for the mean relaxation energy λ, where the two are within twofold. A capture is inverted if it releases more than the final charge's relaxation energy. Light's energies are vertical ones, between the level and that band's edge. They're given where they lie in the gap and both charges keep the carrier on the defect, and don't show that it glows. A width is at half height, for a Gaussian. It takes one vibration along the line for all those in the cell, and so is narrower than they would give wherever soft and stiff ones both take part. A cross-section is for direct capture by many phonons alone, into one final structure, and is the coefficient over √(3kT/m), with the density-of-states mass. It leaves out capture through excited or hydrogen-like states, other vibrations, Auger capture and light, so a real one can be far larger. The carrier is taken to be in its band, though many oxides trap holes by themselves. A host's atom between the sites, with an empty site beside it, has sometimes just swung aside by about 1 Å, with its bonds whole. A small v is a vacancy.", "notes_with_values_in_HSE06_unless_they_name_another_method": ["In this host HSE06 traps a hole with no defect, about 0.12 eV from its band's edge. So a defect binds one only by as much as its level is deeper than that.", "Some of these results are doubtful; see the notes after them."], "band_gap_eV": {"HSE06": 2.6, "DD-r²SCAN": 3.52, "HISS": 3.55, "r²SCAN": 1.67}, "level_above_valence_band_eV": {"HSE06": 0.96, "DD-r²SCAN": 1.46, "HISS": 1.37, "r²SCAN": 0.32}, "distance_between_the_minima_u½Å": {"HSE06": 3.6, "DD-r²SCAN": 3.61, "HISS": 3.71, "r²SCAN": 3.13}, "longest_move_of_an_atom_Å": {"HSE06": 0.34, "DD-r²SCAN": 0.34, "HISS": 0.33, "r²SCAN": 0.28}, "part_of_each_relaxation_energy_from_ions_beyond_the_cell_eV": 0.22, "states": [{"charge": 1, "net_spin_μB": 1, "structure_in_HSE06": "One Si lies 0.42 Å from a 6-fold site of In, with 4 O at 1.65 to 1.68 Å. One Zn lies on a 6-fold site of In, with 5 O at 2.03 to 2.21 Å. Those two atoms are 4.22 Å apart.", "relaxation_is_a_rough_one_from_an_extended_curve_in": "r²SCAN", "relaxation_energy_eV": {"HSE06": 1.0, "DD-r²SCAN": 1.16, "HISS": 1.26, "r²SCAN": 0.55}, "phonon_energy_meV": {"HSE06": 27, "DD-r²SCAN": 26, "HISS": 26, "r²SCAN": 24}, "Huang_Rhys_factor": {"HSE06": 33.0, "DD-r²SCAN": 39.0, "HISS": 44.0, "r²SCAN": 17.0}}, {"charge": 0, "net_spin_μB": 0, "structure_in_HSE06": "One Si lies 0.30 Å from a 6-fold site of In, with 4 O at 1.65 to 1.69 Å. One Zn lies on a 6-fold site of In, with 5 O at 2.04 to 2.21 Å. Those two atoms are 4.04 Å apart.", "relaxation_energy_eV": {"HSE06": 1.6, "DD-r²SCAN": 1.59, "HISS": 1.6, "r²SCAN": 1.28}, "phonon_energy_meV": {"HSE06": 30, "DD-r²SCAN": 30, "HISS": 30, "r²SCAN": 30}, "Huang_Rhys_factor": {"HSE06": 49.0, "DD-r²SCAN": 49.0, "HISS": 50.0, "r²SCAN": 38.0}}], "electron_capture": {"reaction": "Si_In–Zn_In(+1) + e⁻ → Si_In–Zn_In(0)", "centre": "attractive", "energy_released_eV": {"HSE06": 1.65, "DD-r²SCAN": 2.06, "HISS": 2.18, "r²SCAN": 1.35}, "barrier_rests_on_an_extended_curve_in": "r²SCAN", "barrier_on_the_curves_eV": {"HSE06": 0.0, "DD-r²SCAN": 0.03, "HISS": 0.04, "r²SCAN": 0.0}, "Marcus's_barrier_eV": {"HSE06": 0.02, "DD-r²SCAN": 0.09, "HISS": 0.1}, "emitted_light_eV": {"DD-r²SCAN": 0.47, "HISS": 0.58, "r²SCAN": 0.06}, "absorbed_light_that_frees_the_carrier_eV": {"DD-r²SCAN": 3.22, "HISS": 3.44}, "doubts_on_the_cross_section": "The coupling along the line is very weak, as it is where symmetry forbids it, so other vibrations, or a band just past the edge, may carry the capture. The coupling was taken at a minimum beyond the stretch over which the curves follow one orbital, so it may be another orbital's. An attractive centre often captures much faster through its hydrogen-like states.", "direct_multiphonon_cross_section_at_300_K_cm²": {"HSE06": 1.3e-15, "DD-r²SCAN": 6.5e-16, "HISS": 4.4e-16, "r²SCAN": 1.1e-15}, "its_range_among_the_hybrids_in_decades": 0.5, "in_HSE06": {"coupling_eV_per_u½Å": 0.0039, "coupling_taken_at": "Si_In–Zn_In(0)", "Sommerfeld_factor_at_300_K": 7.3, "coefficient_at_300_K_cm³_per_s": 3.3e-08, "cross_section_cm²": {"150 K": 3.2e-15, "450 K": 7.5e-16}, "its_activation_energy_near_300_K_eV": -0.04}}, "hole_capture": {"reaction": "Si_In–Zn_In(0) + h⁺ → Si_In–Zn_In(+1)", "centre": "neutral", "energy_released_eV": {"HSE06": 0.96, "DD-r²SCAN": 1.46, "HISS": 1.37, "r²SCAN": 0.32}, "barrier_rests_on_an_extended_curve_in": "HSE06, DD-r²SCAN, HISS and r²SCAN", "barrier_on_the_curves_eV": {"HSE06": 0.01, "DD-r²SCAN": 0.03, "HISS": 0.0, "r²SCAN": 0.04}, "Marcus's_barrier_eV": {"HSE06": 0.02, "DD-r²SCAN": 0.0, "HISS": 0.0}, "emitted_light_eV": {"DD-r²SCAN": 0.3, "HISS": 0.1}, "absorbed_light_that_frees_the_carrier_eV": {"HSE06": 2.56, "DD-r²SCAN": 3.05, "HISS": 2.96, "r²SCAN": 1.6}, "doubts_on_the_cross_section": "A value over 8.5e-15 cm² passes what s-wave scattering allows at 300 K, so it only shows that the capture is very fast.", "direct_multiphonon_cross_section_at_300_K_cm²": {"HSE06": 8.6e-15, "DD-r²SCAN": 5.6e-15, "HISS": 1.1e-14, "r²SCAN": 3.8e-15}, "its_range_among_the_hybrids_in_decades": 0.3, "in_HSE06": {"coupling_eV_per_u½Å": 0.012, "coupling_taken_at": "Si_In–Zn_In(+1)", "Sommerfeld_factor_at_300_K": 1.0, "coefficient_at_300_K_cm³_per_s": 4.5e-08, "cross_section_cm²": {"150 K": 1.4e-14, "450 K": 6.3e-15}, "its_activation_energy_near_300_K_eV": -0.02}}, "agreement_between_methods": {"the_level_lies": {"in the gap's lower half": "HSE06, DD-r²SCAN, HISS and r²SCAN"}, "the_lower_barrier_on_the_curves_is": {"neither, within 0.05 eV or both too high": "HSE06, DD-r²SCAN, HISS and r²SCAN"}, "the_electron's_capture_is": {"inverted": "HSE06, DD-r²SCAN, HISS and r²SCAN"}, "the_hole's_capture_is": {"not inverted": "HSE06 and r²SCAN", "inverted": "DD-r²SCAN and HISS"}, "range_of_λ_among_the_hybrids_as_percent_of_its_mean": 9}, "atoms_in_HSE06": {"orbital_that_takes_the_carrier": "By Löwdin's projections at x = 0.5 and one k-point, which can make like atoms differ, it has 54% on O10 (mostly p) and 30% on O1 (mostly p), and 2% on the half of the atoms that is furthest from the defect.", "bonds_and_near_distances_that_change_most_Å_from_+1_to_0": ["O1–O10 2.23 → 2.69", "In6–O1 2.724 → 2.336", "In2–O10 2.190 → 2.071", "O10–In1 2.199 → 2.086", "In3–O3 2.243 → 2.336", "O12–In4 2.206 → 2.298", "In5–O3 2.452 → 2.367"], "columns": "atom | place at x = 0, in Å from the defect's middle | move to x = 1, in Å | moments at x = 0 and 1, in μB | Bader charges likewise", "nearest_atoms": ["Si1 | 0.05 -1.57 1.41 | 0.07 0.06 -0.16 | 0.01 0.00 | 3.28 3.27", "Zn1 | -0.05 1.57 -1.41 | 0.01 -0.04 0.02 | 0.00 0.00 | 1.36 1.37", "O1 | 0.97 -0.53 0.52 | 0.03 -0.07 -0.33 | 0.40 0.00 | -1.29 -1.54", "O2 | -0.95 -2.38 0.35 | -0.01 -0.01 -0.07 | 0.01 0.00 | -1.53 -1.52", "O3 | -1.00 -0.66 2.33 | 0.06 0.05 -0.14 | 0.00 0.00 | -1.52 -1.52", "O4 | 0.88 -2.57 2.47 | 0.01 0.03 -0.12 | 0.00 0.00 | -1.53 -1.54", "O5 | -0.94 -0.07 -2.20 | -0.03 0.01 -0.04 | 0.00 0.00 | -1.30 -1.30", "O6 | -1.16 2.68 -2.77 | 0.00 0.00 0.00 | 0.00 0.00 | -1.31 -1.31", "O7 | 1.21 2.47 0.01 | -0.01 -0.01 0.02 | 0.00 0.00 | -1.30 -1.30", "O8 | -1.54 2.23 0.02 | 0.00 0.00 -0.01 | 0.00 0.00 | -1.30 -1.31", "O9 | 1.62 2.20 -2.71 | -0.01 -0.01 0.00 | 0.00 0.00 | -1.30 -1.30", "O10 | 1.70 0.14 2.52 | 0.07 0.04 0.14 | 0.54 0.00 | -0.98 -1.30", "O11 | 1.75 -3.08 -0.16 | 0.02 -0.11 -0.06 | 0.01 0.00 | -1.29 -1.31", "In1 | 0.03 0.75 3.81 | 0.08 0.00 -0.03 | 0.01 0.00 | 1.98 1.98", "In2 | 2.60 -1.45 3.73 | 0.02 0.07 -0.01 | 0.01 0.00 | 1.98 1.97", "In3 | -2.49 -1.49 3.78 | 0.04 0.01 -0.03 | 0.00 0.00 | 1.99 1.98", "In4 | 2.60 1.11 0.86 | -0.08 -0.09 0.07 | 0.00 0.00 | 1.99 1.98", "In5 | -2.49 1.12 1.52 | 0.04 -0.02 0.00 | 0.00 0.00 | 1.97 1.97", "In6 | 2.68 -1.60 -1.30 | -0.12 0.05 0.05 | 0.00 0.00 | 1.96 1.98", "O12 | 4.02 2.27 -0.37 | -0.03 -0.03 0.02 | 0.00 0.00 | -1.31 -1.31", "O13 | 3.62 -5.18 0.00 | 0.02 -0.02 0.02 | 0.00 0.00 | -1.31 -1.31"]}, "curves_in_HSE06": {"columns": "x | Q in u½Å | the cell's energy in eV above its own minimum, of Si_In–Zn_In(+1) | of Si_In–Zn_In(0). Brackets mark a point that the curve leaves out, as one charge's electrons are changing their state there or before it, and a dash one that wasn't obtained.", "points": ["-1.29 | -4.63 | (2.052) | –", "-1.00 | -3.58 | 1.439 | –", "-0.69 | -2.50 | 0.636 | (3.562)", "-0.37 | -1.35 | 0.168 | 2.592", "0.00 | 0.00 | 0.000 | 1.375", "0.25 | 0.90 | 0.064 | 0.767", "0.50 | 1.80 | 0.242 | 0.340", "0.75 | 2.70 | 0.510 | 0.085", "1.00 | 3.60 | (0.780) | 0.000", "1.32 | 4.75 | (1.012) | 0.146", "1.64 | 5.92 | (1.490) | 0.618", "1.95 | 7.03 | – | 1.430", "2.25 | 8.11 | – | 2.643"]}, "host_crystal": {"primitive_cell_Å": ["5.0785 5.0785 5.0785", "5.0785 -5.0785 -5.0785", "-5.0785 5.0785 -5.0785"], "supercell_matrix": [[-1, 1, 0], [-1, -1, -2], [-1, -2, -1]], "nearest_image_Å": 14.4, "means_over_directions_in_r²SCAN": {"optical_permittivity": 4.31, "static_permittivity": 10.5, "mean_longitudinal_optical_phonon_meV": 70}, "masses_of_one_band_and_valley_in_HSE06": {"electron": {"density_of_states": 0.22, "harmonic_mean": 0.22}, "hole": {"density_of_states": 5.0, "harmonic_mean": 4.4}}}, "notes_on_the_results": {"notes_with_values_in_HSE06_unless_they_name_another_method": ["The search for starts, in HSE06 or r²SCAN, met a state a little under its own lowest Si_In–Zn_In(+1), at this charge or another, in which the host had rearranged further or another defect had formed. That state wasn't taken as a start.", "In HSE06 the carrier changes its orbital on the defect between the minima. The curves keep to one orbital, so barriers beyond that change are less sure."]}, "run_times": ["HSE06 relaxation and search for lower electronic states in our DFT code, 3 runs (160 atoms): 23 to 27 s each on one H100.", "HSE06 in our DFT code: both charges' relaxations, the points of both curves, and the searches for lower electronic states (160 atoms): 208 s on one H100.", "HSE06 relaxation of the perfect supercell, and band edges in the primitive cell, in our DFT code (160 atoms): 18 s on one H200.", "HSE06 electron–phonon couplings with the band edges in our DFT code (160 atoms): 218 s on one H100.", "DD-r²SCAN in our DFT code: both charges' relaxations, the points of both curves, and the searches for lower electronic states (160 atoms): 386 s on one H100.", "DD-r²SCAN relaxation of the perfect supercell, and band edges in the primitive cell, in our DFT code (160 atoms): 17 s on one H100.", "HISS in our DFT code: both charges' relaxations, the points of both curves, and the searches for lower electronic states (160 atoms): 341 s on one H100.", "HISS relaxation of the perfect supercell, and band edges in the primitive cell, in our DFT code (160 atoms): 38 s on one H200.", "r²SCAN in our DFT code: both charges' relaxations, the points of both curves, and the searches for lower electronic states (160 atoms): 1,072 s on 32 vCPUs (AMD EPYC 9755).", "r²SCAN relaxation of the perfect supercell, and band edges in the primitive cell, in our DFT code (160 atoms): 28 s on 32 vCPUs (AMD EPYC)."]}